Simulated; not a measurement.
{"formula": "CaLaY2Sb4", "space_group": "P2/m", "property": "Bader charges", "method": {"name": "r²SCAN+rVV10, with Bader's analysis of the density", "program": "our DFT code", "known_error": "In our tests on over 100 crystals, our DFT code's and VASP's mean charges of an element differed by 0.01 e in the median, and by about 0.3 e at most, in perchlorates, where our DFT code's match a calculation with all the electrons."}, "notes": ["A Bader charge is not an oxidation state: in a salt it's usually smaller, and in an alloy it also counts how the atoms share the space.", "Our own script averages the atoms' charges, and gives any maximum of the density on a bond between two like atoms of a non-metal or metalloid to those atoms.", "Electrons between the atoms, as in an electride, count as an atom's unless the density has a maximum there.", "The values leave out spin–orbit coupling."], "values": {"mean_charges_e": {"Ca": 1.42, "La": 1.59, "Y": 1.73, "Sb": -1.62}, "mean_basin_volumes_Å3": {"Ca": 15.1, "La": 23.9, "Y": 17.1, "Sb": 44.8}}, "structure": {"cell": {"a": 7.671, "b": 4.452, "c": 7.828, "beta": 109.27}, "sites": [["Ca", "1a", 0, 0, 0], ["La", "1e", 0.5, 0.5, 0], ["Y", "1f", 0, 0.5, 0.5], ["Y", "1g", 0.5, 0, 0.5], ["Sb", "2m", 0.2436, 0, 0.7369], ["Sb", "2n", 0.2528, 0.5, 0.2625]], "relaxed_in": "r²SCAN+rVV10", "starting_structure": "a calculated one from the Alexandria database"}, "ground_state": {"method": "r²SCAN+rVV10", "program": "our DFT code", "energy_above_hull_meV_per_atom": 52, "magnetic_order": "none"}, "run_times": {"this_property": ["Our DFT code, r²SCAN+rVV10 single point with Bader charges (8 atoms, 336 k-points): 17 s on 16 vCPUs (Intel Xeon)."]}}